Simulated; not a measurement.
{"formula": "Mg2Si", "space_group": "Fm-3m", "property": "relaxed structure and ground state", "method": {"name": "revPBE+D3", "program": "dft", "in_general": "The crystal is relaxed with density functional theory in a plane-wave PAW code, using revPBE+D3, with spin. That is revPBE, a GGA functional, with the D3(BJ) correction for dispersion forces. DFT starts from a learned potential's guess (PET-MAD or PET-OMat) where that lies near the starting structure, and from the starting structure too where the guess goes far. A few collinear magnetic orders are tried wherever a moment survives, and the relaxation keeps the starting symmetry unless such an order lowers it. All this is at 0 K, for perfectly ordered crystals, without zero-point energy, spin–orbit coupling or a Hubbard U."}, "structure": {"cell": {"a": 6.232}, "sites": [["Mg", "8c", 0.25, 0.25, 0.25], ["Si", "4a", 0, 0, 0]], "relaxed_in": "revPBE+D3", "starting_structure": "a measured one from the Crystallography Open Database", "before_relaxation": {"space_group": "Fm-3m", "cell": {"a": 6.35}, "sites": [["Mg", "8c", 0.25, 0.25, 0.25], ["Si", "4a", 0, 0, 0]]}}, "values": {"volume_Å3_per_atom": 20.17, "density_g_per_cm3": 2.1, "formation_energy_eV_per_atom": -0.158, "band_gap_eV": 0.16, "least_direct_gap_eV": 2.17, "magnetic_order": "none"}, "measured": ["Measured at an unlisted temperature: a = 6.350 Å (Zeitschrift für Metallkunde 66, 605, 1975; COD 1537740). The relaxed volume is 5.5% smaller."], "notes_on_the_results": {"notes": ["Relaxed Mg₂Si: space group Fm-3m, 3 atoms in the primitive cell, 20.17 Å³ per atom, 2.10 g/cm³", "Neighbours: Mg has 4 Si at 2.70 Å and 6 Mg at 3.12 Å. Si has 8 Mg at 2.70 Å [cube].", "Formation energy: −0.158 eV per atom, from hcp Mg (space group P6_3/mmc) and Si (space group Fd-3m).", "Magnetism: no moments survive from a start with parallel spins.", "Band gap (revPBE+D3): 0.16 eV, indirect, from Γ to X. The least direct gap is 2.17 eV, at X."]}, "run_times": {"this_calculation": ["revPBE+D3 single point, 4 runs (3 atoms): from 1 s (9×9×9 k-mesh) to 2 s (5×5×5 k-mesh, spin-polarised) on 4 vCPUs (Intel Xeon), summing to 5 s.", "revPBE+D3 relaxation (3 atoms, 7×7×7 k-mesh, 5 steps): 2 s on 4 vCPUs (Intel Xeon).", "revPBE+D3 single point with band energies, 4 runs (3 atoms, 7×7×7 k-mesh): from 1 s (bands at 73 k-points) to 6 s (bands at 17 k-points) on 4 vCPUs (Intel Xeon), summing to 9 s.", "s-dftd3, D3 dispersion energies at several volumes (3 atoms): 1 s on 4 vCPUs (AMD EPYC).", "Together these used 68 vCPU-seconds."]}}